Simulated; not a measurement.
{"step": "ring-C6* → chain-C6*", "abbreviations": {"ring-C6": "a ring of bare carbon atoms, C6", "chain-C6": "a chain of bare carbon atoms, C6"}, "face": "Ru(0001)", "about": "Part of a survey of atoms and small clusters of C, B, Si and P, some with N or O, which a precursor or co-reactant might leave in the thermal atomic layer deposition of Ru on itself. The slab was cut from the crystal at rev-vdW-DF2's lattice (a = 2.711, c = 4.276 Å), and is 6.4 Å thick, with its lowest 50% of atoms held. In rev-vdW-DF2's tests of this slab with Cl, CO and an adatom, a finer k-mesh than the energies' moved an energy of adsorption by up to 0.01 eV (0.5%), a wider cell (where the site was the same) by 0.01 eV (0.6%), and more held layers by 0.07 eV (3.3%), where the percentages are of those energies' mean size.", "method": "Plane-wave PAW DFT in our DFT code. rev-vdW-DF2 made the structures and vibrations, from starts that learned potentials proposed, and r²SCAN+rVV10, optB88-vdW and RPBE are single points on those structures. optB88-vdW is close kin to rev-vdW-DF2, so their agreement shows little, and RPBE has no dispersion, so it binds large fragments too weakly. A star marks what is adsorbed. Each fragment is alone in its cell on a clean face, where a film that grows is crowded and rough. Energies are electronic, with no zero-point energy unless they say so. The slab is Ru64, with its lowest 32 atoms held, in a cell of 1.02 nm² by 22.5 Å, with a dipole correction. Its k-mesh is 2×2 shifted for structures and 3×3 shifted for energies, which are extrapolated from a Gaussian smearing of 0.2 eV. Each energy had a search for lower electronic states. rev-vdW-DF2's also tested for a magnet, and the other methods have spin only where it found one. Wavenumbers are with the slab held still, so by the reduced mass the stretch of a bond to one of its atoms is too low, by up to about half where that atom is much the lighter. Reactants and products are each at their lowest found, and apart, from runs that aren't among those timed here. Atoms count as bonded within 1.22 times the sum of their covalent radii plus 0.1 Å, and hollows of different stacking aren't told apart.", "search": "The learned potential PET-MAD began 18 scans and 40 guesses with the bonds half made, and refined the lowest, which it also tried at 24 other places. Another learned potential climbed from 32 copies of the lowest tops. DFT tried 1 of the lowest paths, and a lower one may exist. Moves between sites and conformers are taken to be faster than the step. One calculator jumped between all these structures, which is the likely cause of any warning on its trajectory's energy.", "known_errors": ["Against 15 barriers of small molecules on Ru, Rh, Ir and NiAl, derived from measurements (three are those of functionals that match molecular beams, one of them RPBE), the mean absolute error was 0.41 eV (46% of the mean size) in rev-vdW-DF2, 0.50 (55%) in r²SCAN+rVV10, 0.35 (39%) in optB88-vdW and 0.16 (18%) in RPBE. On average rev-vdW-DF2 put the 7 from the gas 0.56 eV (77%) too low, the 5 splittings on the surface 0.29 eV (31%) too low and the 3 recombinations 0.28 eV (22%) too high. In rev-vdW-DF2, 29 differences between them of over 0.2 eV (0.87 on average) were 58% off, and 86% had the right sign. So rev-vdW-DF2 missed our pass mark (0.2 eV and 25%, with differences under 50% off and 85% right in sign). RPBE met it. Trends between faces are barely tested. No measured case had a halogen, a precursor or a large ligand, or was on Mo or a silicide.", "No measured case had B, Si, P, a bare cluster or a C–C scission, and the error in an energy of formation grows with each atom.", "A random 162 steps were searched again on PET-MAD alone, about three times as hard and from another seed. In rev-vdW-DF2 its top was over 0.1 eV lower (about 14% of a typical barrier) in 24, and that much higher in 11. Only 10 of the lower ones were converged saddles that lead to the products, and those were at most 0.5 eV lower.", "As a test of the program alone, VASP made r²SCAN+rVV10 single points on the same structures for 1099 steps of smaller fragments without spin. Its barriers differed from our DFT code's by a mean 0.004 eV (0.6% of their mean size), and by at most 0.03."], "outcome": "The top is a saddle that was converged on DFT's forces, with a negative curvature along its mode. DFT relaxations from its two sides gave the structures before and after it. Those could stop at 0.05 eV/Å, so either may be a shelf and no true minimum.", "top_above_the_reactants_eV": {"rev-vdW-DF2": 0.8, "r²SCAN+rVV10": 0.76, "optB88-vdW": 0.79, "RPBE": 0.8, "range": "0.04 eV, 5% of their mean size (0.04 eV without RPBE)"}, "reaction_energy_eV": {"rev-vdW-DF2": -0.49, "r²SCAN+rVV10": -0.69, "optB88-vdW": -0.52, "RPBE": -0.53, "range": "0.20 eV, 36% of their mean size (0.20 eV without RPBE)", "signs": "agree"}, "rates": {"about": "By transition-state theory, at kT/h over the highest in free energy of the top and the two sides, with no tunnelling, diffusion or count of equivalent paths. Where two fragments meet, a constant is per site, and is to be multiplied by both coverages. The adsorbate's atoms vibrate harmonically on a rigid slab, with imaginary modes and those under 50 cm⁻¹ raised to that, which understates the entropy of what is loosely bound.", "°C": [200, 300, 400], "forward": {"rev-vdW-DF2_zero_point_change_to_the_top_eV": -0.07, "rev-vdW-DF2_prefactor_over_the_top_at_300_°C_per_s": "2.1e+13", "log10_rate_constant_per_s": {"rev-vdW-DF2": [5.5, 6.9, 8.0], "r²SCAN+rVV10": [5.9, 7.3, 8.3], "optB88-vdW": [5.6, 7.0, 8.0], "RPBE": [5.5, 7.0, 8.0], "range": [0.4, 0.4, 0.3], "range_without_RPBE": [0.4, 0.4, 0.3]}}, "backward": {"rev-vdW-DF2_zero_point_change_to_the_top_eV": 0.01, "rev-vdW-DF2_prefactor_over_the_top_at_300_°C_per_s": "3.7e+11", "log10_rate_constant_per_s": {"rev-vdW-DF2": [-2.2, 0.1, 1.8], "r²SCAN+rVV10": [-3.9, -1.2, 0.6], "optB88-vdW": [-2.5, -0.1, 1.5], "RPBE": [-2.6, -0.2, 1.5], "range": [1.7, 1.3, 1.2], "range_without_RPBE": [1.7, 1.3, 1.2]}}}, "in_rev-vdW-DF2": {"apart": {"ring-C6*": "C to 2 Ru (×6)", "chain-C6*": "C to 3 Ru (×2); C to 2 Ru (×4)"}, "along_the_path": {"before": {"eV_against_the_top_on_the_structures_mesh": -0.8, "parting_C4–C5_Å": 1.46, "bonded": "C to 2 Ru (×6)"}, "top": {"eV_against_the_top_on_the_structures_mesh": 0.0, "parting_C4–C5_Å": 2.02, "bonded": "C to 2 Ru (×6)"}, "after": {"eV_against_the_top_on_the_structures_mesh": -0.9, "parting_C4–C5_Å": 3.18, "bonded": "C to 2 Ru (×4); C to 3 Ru (×2)"}}, "at_the_top": {"bonds_to_the_slab_Å": {"C1–Ru(s)": [2.06, 2.23], "C2–Ru(s)": [2.06, 2.23], "C3–Ru(s)": [2.11, 2.2], "C4–Ru(s)": [1.98, 2.21], "C5–Ru(s)": [1.99, 2.21], "C6–Ru(s)": [2.11, 2.2]}, "own_bonds_Å": {"C1–C2": 1.46, "C2–C3": 1.43, "C3–C4": 1.39, "C1–C6": 1.43, "C5–C6": 1.39}, "bader_charge_e": -1.48, "bader_charges_e": {"C1": -0.19, "C2": -0.19, "C3": -0.26, "C4": -0.29, "C5": -0.29, "C6": -0.26}, "work_function_eV": {"clean": 5.3, "with_it": 5.37}, "d_band_centre_of_the_bonded_atoms_when_clean_eV": -1.46, "largest_move_of_a_slab_atom_Å": 0.14, "wavenumbers_cm-1": "532i 179 260 268 405 429 459 461 497 535 557 570 741 895 972 1062 1272 1290", "structure_Å": "C1 0.00 0.00 1.70; C2 -0.73 1.26 1.70; C3 -2.16 1.25 1.72; C4 -3.08 0.21 1.60; C5 -2.07 -1.53 1.59; C6 -0.71 -1.24 1.72; Ru(s) 1.27 -0.08 0.08; Ru(s) -1.51 -0.03 0.06; Ru(s) -0.16 2.40 0.08; Ru(s) -2.90 2.35 0.08; Ru(s) -4.33 -0.11 0.09; Ru(s) -2.98 -2.45 0.08; Ru(s) -0.15 -2.44 0.08"}}, "run_times": ["a search for a fragment's poses with the learned potential PET-MAD (70 atoms): 316 s on 16 vCPUs (AMD EPYC).", "a search for a step's saddles with the learned potential PET-MAD (70 atoms): 457 s on 16 vCPUs (AMD EPYC).", "rev-vdW-DF2 search for a saddle and its ends in our DFT code, with the learned potential PET-MAD choosing the steps (70 atoms): 230 s on 16 vCPUs (AMD EPYC).", "rev-vdW-DF2 relaxation of a slab in our DFT code (64 atoms): 29 s on 16 vCPUs (AMD EPYC).", "rev-vdW-DF2 single point on a slab in our DFT code, with a search for lower electronic states, 3 runs (64 to 70 atoms): 16 to 310 s each on 16 vCPUs (AMD EPYC).", "r²SCAN+rVV10 single point on a slab in our DFT code, with a search for lower electronic states, 2 runs (64 to 70 atoms): 130 to 562 s each on 16 vCPUs (AMD EPYC, Intel Xeon).", "optB88-vdW single point on a slab in our DFT code, with a search for lower electronic states, 2 runs (64 to 70 atoms): 32 to 83 s each on 16 vCPUs (AMD EPYC, Intel Xeon).", "RPBE single point on a slab in our DFT code, with a search for lower electronic states, 2 runs (64 to 70 atoms): 24 to 49 s each on 16 vCPUs (AMD EPYC).", "searches for saddles and their ends with a learned potential, and not DFT (70 atoms): 4 s on one shared H100.", "rev-vdW-DF2 force constants of an adsorbate by finite differences in our DFT code (70 atoms): 432 s on 16 vCPUs (AMD EPYC)."]}